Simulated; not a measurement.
{"formula": "PdAuZn6", "space_group": "P4/mmm", "property": "Bader charges", "method": {"name": "r²SCAN, with Bader's analysis of the density", "program": "our DFT code", "known_error": "In our tests on over 100 crystals, our DFT code's and VASP's mean charges of an element differed by 0.01 e in the median, and by about 0.3 e at most, in perchlorates, where our DFT code's match a calculation with all the electrons."}, "notes": ["A Bader charge is not an oxidation state: in a salt it's usually smaller, and in an alloy it also counts how the atoms share the space.", "Our own script averages the atoms' charges, and gives any maximum of the density on a bond between two like atoms of a non-metal or metalloid to those atoms.", "Electrons between the atoms, as in an electride, count as an atom's unless the density has a maximum there.", "The values leave out spin–orbit coupling."], "values": {"mean_charges_e": {"Pd": -0.64, "Au": -0.89, "Zn": 0.25}, "mean_basin_volumes_Å3": {"Pd": 17.7, "Au": 20.6, "Zn": 12.7}}, "structure": {"cell": {"a": 3.844, "c": 7.755}, "sites": [["Pd", "1a", 0, 0, 0], ["Au", "1b", 0, 0, 0.5], ["Zn", "1c", 0.5, 0.5, 0], ["Zn", "1d", 0.5, 0.5, 0.5], ["Zn", "4i", 0, 0.5, 0.2441]], "relaxed_in": "r²SCAN", "starting_structure": "a calculated one from the Alexandria database"}, "ground_state": {"method": "r²SCAN", "program": "our DFT code", "energy_above_hull_meV_per_atom": 31, "magnetic_order": "none"}, "run_times": {"this_property": ["Our DFT code, r²SCAN single point with Bader charges (8 atoms, 810 k-points): 25 s on 4 vCPUs (AMD EPYC)."]}}